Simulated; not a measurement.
{"formula": "BaY2F8", "space_group": "C2/m", "property": "Seebeck coefficient against doping and temperature", "of": {"carriers": "holes"}, "method": {"name": "Boltzmann equation at a constant relaxation time, on r²SCAN's bands with spin–orbit coupling", "program": "The DFT code and BoltzTraP2 26.3.1", "known_error": "In our only tests with gaps over 1 eV in r²SCAN, on three oxides and TiCoSb, whose gaps reach 2.2 eV, it fell short of all 14 measured coefficients, typically by a third."}, "notes": ["BoltzTraP2 interpolated the bands from 125 k-points that symmetry leaves distinct, and misses further points near the edges by about 1 meV.", "Each mass is that of one parabolic band with as many holes and the same conductivity or Seebeck coefficient.", "The values without an axis are for grains of all orientations side by side. In so low a symmetry the axes are the conductivity's principal ones, which are found anew at each doping and temperature.", "While one sign of carrier conducts, the coefficient depends on how the relaxation time changes with energy, and not on its length. The second set of values has scattering in proportion to the density of states, which in doped crystals missed measurements by more, nearly always falling short, and sometimes had the wrong sign.", "Doping only moves the Fermi level in the static crystal's bands, which is crude at 10²¹ per cm³. Phonon drag and polarons are left out, and whether the crystal can be so doped or so heated isn't calculated.", "The remaining notes are on the crystal's structure and ground state.", "The gap of a halide in r²SCAN is typically 25 to 35% too narrow, by our tests."], "caution": "Some of these results are doubtful; see the notes after them.", "structure": {"cell": {"a": 6.979, "b": 10.497, "c": 4.267, "beta": 99.88}, "sites": [["Ba", "2a", 0, 0, 0], ["Y", "4h", 0, 0.3239, 0.5], ["F", "4g", 0, 0.2587, 0], ["F", "4i", 0.3913, 0, 0.2216], ["F", "8j", 0.1873, 0.1398, 0.5629]], "relaxed_in": "r²SCAN", "starting_structure": "a calculated one from the Materials Project"}, "values": {"net_doping_per_cm3": [1e+18, 1e+19, 1e+20, 1e+21], "seebeck_coefficient_microvolt_per_K": {"300 K": [753, 554, 358, 171], "600 K": [811, 613, 414, 215], "900 K": [856, 658, 459, 262]}, "seebeck_coefficient_with_scattering_by_density_of_states_microvolt_per_K": {"300 K": [675, 477, 280, 98], "600 K": [773, 575, 377, 183], "900 K": [827, 628, 430, 236]}, "seebeck_coefficient_by_axis_microvolt_per_K": {"best conducting": {"300 K": [756, 558, 361, 179], "600 K": [812, 614, 415, 215], "900 K": [842, 644, 446, 277]}, "second": {"300 K": [757, 559, 362, 173], "600 K": [816, 617, 419, 220], "900 K": [869, 671, 472, 246]}, "third": {"300 K": [737, 539, 341, 152], "600 K": [798, 600, 401, 203], "900 K": [856, 659, 461, 266]}}, "conductivity_over_relaxation_time_1e18_per_ohm_m_s": {"300 K": [0.002, 0.02, 0.19, 1.6], "600 K": [0.00098, 0.0098, 0.097, 0.88], "900 K": [0.00071, 0.0071, 0.07, 0.66]}, "conductivity_over_relaxation_time_by_axis_1e18_per_ohm_m_s": {"best conducting": {"300 K": [0.0024, 0.024, 0.24, 2.0], "600 K": [0.0013, 0.013, 0.12, 1.1], "900 K": [0.00089, 0.0089, 0.088, 0.83]}, "second": {"300 K": [0.0023, 0.023, 0.22, 1.9], "600 K": [0.0012, 0.012, 0.12, 1.1], "900 K": [0.00088, 0.0088, 0.087, 0.83]}, "third": {"300 K": [0.0012, 0.012, 0.12, 0.9], "600 K": [0.00052, 0.0052, 0.052, 0.46], "900 K": [0.00036, 0.0036, 0.036, 0.34]}}, "fermi_level_below_the_valence_band_top_eV": {"300 K": [-0.17, -0.11, -0.05, 0.01], "600 K": [-0.41, -0.29, -0.17, -0.04], "900 K": [-0.65, -0.47, -0.29, -0.11]}, "conductivity_mass_in_electron_masses": {"300 K": [14, 14, 15, 18], "600 K": [29, 29, 29, 32], "900 K": [40, 40, 40, 43]}, "seebeck_mass_in_electron_masses": {"300 K": [7.4, 7.4, 7.5, 7.5], "600 K": [5.8, 5.8, 5.8, 5.5], "900 K": [5.5, 5.5, 5.5, 5.4]}, "highest_power_factor_over_relaxation_time_1e10_W_per_m_K2_s": {"300 K": 4.7, "600 K": 4.1, "900 K": 4.6}, "doping_at_that_power_factor_per_cm3": {"300 K": 9e+20, "600 K": 1e+21, "900 K": 1e+21}, "seebeck_coefficient_at_that_power_factor_microvolt_per_K": {"300 K": 183, "600 K": 215, "900 K": 262}, "gap_of_these_bands_eV": 7.98}, "ground_state": {"method": "r²SCAN", "program": "dft", "energy_above_hull_meV_per_atom": 0, "magnetic_order": "none"}, "notes_on_the_results": {"notes": ["The holes are so heavy that they may hop rather than move in bands, which the calculation assumes.", "The bands have a gap of 7.98 eV, against a gap of 7.98 eV without spin–orbit coupling.", "Within 0.3 eV of their top, the valence bands have maxima at the zone-boundary point k = (0, 1, 0.5) (one valley) and at Γ (one valley, 0.28 eV lower). Here k is in the reciprocal axes of the conventional cell. Valleys with a barrier of under 15 meV between them count as one.", "The highest power factor is sought among the dopings of 10¹⁷ to 10²¹ per cm³ that give the coefficient the carriers' own sign, and leave the Fermi level within 0.5 eV of the gap. At 600 and 900 K it is still rising at one of those limits."]}, "run_times": {"this_property": ["r²SCAN+SOC single point with band energies, 2 runs (11 atoms, 72 k-points): 14 s (bands at 88 k-points) and 37 s (bands at 77 k-points) on 16 vCPUs.", "BoltzTraP2, band interpolation and Boltzmann transport (11 atoms, 16 bands, 125 irreducible k-points): 7 s on 4 vCPUs (AMD EPYC).", "BoltzTraP2, band interpolation and search for valleys (11 atoms, 16 bands, 125 irreducible k-points): 2 s on 4 vCPUs (AMD EPYC).", "Together these used 14 vCPU-minutes."]}}